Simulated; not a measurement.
{"material": "amorphous Sn₀.₇La₀.₃O₁.₈₅ on 4H-SiC", "family": "amorphous insulators on GaN and silicon carbide", "design": {"channel": "4H-SiC", "host": "Sn", "guest": "La", "share": 0.3, "nitrogen": 0}, "what": "one cell of amorphous Sn₀.₇La₀.₃O₁.₈₅", "formula": "La12Sn28O74", "method": "Quenched from the melt with the learned potential PET-MAD, which also gave the vibrations, and relaxed with its cell in r²SCAN (our DFT code). The gap with vibrations is from one snapshot, so its difference from the gap at rest is noisy. A gap is at Γ. It passes over one filled level for every 20 anions, and up to as many empty ones that are spread over fewer than ten atoms. The optical permittivity is from r²SCAN in VASP.", "check_against_measurements": {"summary": "Barriers for holes were compared with 18 photoemission values from three groups, mostly of simple oxides on GaN. A change of insulator within one group's values was 0.63 eV off, against 1.03 eV for predicting no change, but among the metal oxides alone it was hardly better than predicting no change. Barriers for electrons failed the same check (1.6 eV off, no better than no change), and oxynitrides, the interface's own dipole and the other properties are unchecked.", "properties": {"barrier for holes": {"bar": "missed, with an error in a change of 0.63 eV, where 0.5 was allowed and predicting no change gives 1.03", "least_change_taken_as_resolved": "0.65 eV"}}, "failed": {"barrier for electrons": "an error in a change of 1.63 eV, against a bar of 0.50 and 1.60 for predicting no change"}}, "known_limit": "Against 12 measured cases on GaN and SiC, ten of this method's conduction edges were within about 0.8 eV, as often high as low. MgO's was about 3 eV too low, and that of an oxide of Al and Ti 1.5 eV too high. So a change in the barrier for electrons between insulators was no better than predicting none.", "caveats": ["By our own rule, a cell is partly crystallised if its cations' strongest Bragg peak is over half a perfect crystal's. Glassy ones have 0.15 to 0.4 of it, and some lie between.", "The hybrid's gaps of these glasses can miss those of real films by about 2 eV either way. Silica's is 9.9 eV against a measured 8.9 (Afanas'ev and Stesmans, 2000), and MgO's barriers on GaN are 2.3 eV for holes and 0.1 for electrons, against a measured 1.2 and 2.8 (Supardan and colleagues, 2019)."], "quench_ps": 13.8, "partly_crystallised": false, "density_g_cm3": 6.298, "optical_permittivity_zz": 4.104, "gap_ev": {"r2scan": 2.482, "hse06": 3.459, "dielectric_dependent_pbe0": 4.135, "dielectric_dependent_pbe0_with_vibrations": 3.924}, "cations": {"La": {"anions_around": 7.667, "median_bond_angstrom": 2.527}, "Sn": {"anions_around": 5.643, "median_bond_angstrom": 2.064}}, "largest_force_left_ev_angstrom": 0.03, "structure_from_learned_potential": {"lattice_angstrom": [[11.77, 0.0, 0.0], [0.0, 11.77, 0.0], [0.0, 0.0, 11.77]], "sites_fractional": [["O", 0.7486, 0.3403, 0.1714], ["La", 0.4517, 0.6224, 0.6443], ["O", 0.7722, 0.9391, 0.9344], ["O", 0.7017, 0.1583, 0.0578], ["Sn", 0.8026, 0.4633, 0.2716], ["O", 0.1618, 0.7385, 0.8968], ["Sn", 0.1355, 0.9006, 0.9329], ["O", 0.8243, 0.975, 0.6766], ["Sn", 0.3778, 0.3168, 0.3277], ["O", 0.3487, 0.9447, 0.2047], ["O", 0.1707, 0.2838, 0.7149], ["Sn", 0.6537, 0.5566, 0.9349], ["O", 0.5231, 0.5607, 0.8307], ["Sn", 0.6728, 0.8782, 0.6553], ["O", 0.7492, 0.1635, 0.8294], ["O", 0.741, 0.7577, 0.7648], ["Sn", 0.4105, 0.1006, 0.5623], ["Sn", 0.4006, 0.6003, 0.3508], ["O", 0.4037, 0.9979, 0.4301], ["Sn", 0.875, 0.0471, 0.8366], ["O", 0.6074, 0.58, 0.1095], ["O", 0.6384, 0.9416, 0.5012], ["O", 0.8528, 0.6023, 0.3971], ["O", 0.4087, 0.2512, 0.4848], ["O", 0.9684, 0.7849, 0.2717], ["Sn", 0.663, 0.1989, 0.2295], ["O", 0.7205, 0.7027, 0.9707], ["O", 0.9429, 0.6724, 0.7856], ["Sn", 0.8555, 0.7857, 0.896], ["O", 0.4717, 0.2249, 0.8936], ["O", 0.842, 0.141, 0.2331], ["Sn", 0.7461, 0.7134, 0.1417], ["O", 0.5198, 0.7958, 0.6784], ["O", 0.8653, 0.3353, 0.9505], ["O", 0.3935, 0.7327, 0.9776], ["O", 0.1949, 0.9691, 0.7861], ["O", 0.5981, 0.9775, 0.776], ["La", 0.0717, 0.2489, 0.3229], ["Sn", 0.7962, 0.3325, 0.7913], ["O", 0.8136, 0.2609, 0.6255], ["O", 0.3006, 0.6305, 0.4852], ["Sn", 0.283, 0.5994, 0.9444], ["Sn", 0.5795, 0.1458, 0.783], ["O", 0.0099, 0.1192, 0.7517], ["La", 0.0729, 0.9574, 0.6068], ["La", 0.9557, 0.9662, 0.1929], ["Sn", 0.9929, 0.2508, 0.6338], ["O", 0.2925, 0.9403, 0.9892], ["O", 0.7675, 0.5079, 0.8175], ["O", 0.9639, 0.3597, 0.7614], ["O", 0.7149, 0.7393, 0.3138], ["La", 0.3696, 0.1172, 0.0645], ["O", 0.6611, 0.8591, 0.1459], ["O", 0.1048, 0.5664, 0.6022], ["Sn", 0.2333, 0.1348, 0.7662], ["La", 0.783, 0.0932, 0.4934], ["O", 0.1876, 0.8785, 0.4333], ["O", 0.4199, 0.4011, 0.684], ["O", 0.0604, 0.3559, 0.5173], ["La", 0.0442, 0.6531, 0.1634], ["La", 0.5459, 0.885, 0.3292], ["O", 0.5714, 0.1517, 0.6098], ["Sn", 0.6789, 0.6229, 0.4461], ["Sn", 0.1522, 0.7176, 0.4928], ["O", 0.5995, 0.3992, 0.9781], ["O", 0.1734, 0.7761, 0.6548], ["O", 0.4001, 0.0827, 0.7372], ["O", 0.1309, 0.5206, 0.9007], ["O", 0.3996, 0.7376, 0.2518], ["O", 0.647, 0.5552, 0.6021], ["O", 0.8463, 0.5746, 0.1543], ["O", 0.088, 0.6054, 0.3754], ["Sn", 0.6533, 0.9957, 0.0491], ["La", 0.0766, 0.3284, 0.9229], ["O", 0.5755, 0.0538, 0.2078], ["O", 0.2271, 0.1787, 0.9309], ["O", 0.2369, 0.0928, 0.5881], ["O", 0.9911, 0.1316, 0.5096], ["O", 0.3038, 0.1697, 0.2648], ["Sn", 0.2578, 0.0035, 0.3363], ["O", 0.523, 0.688, 0.437], ["La", 0.5964, 0.3482, 0.5415], ["La", 0.2534, 0.4078, 0.5691], ["O", 0.9418, 0.0953, 0.9941], ["Sn", 0.8018, 0.6178, 0.6851], ["O", 0.8992, 0.7782, 0.0632], ["Sn", 0.8674, 0.2288, 0.0809], ["O", 0.2337, 0.6414, 0.1068], ["O", 0.5047, 0.0002, 0.9771], ["O", 0.1249, 0.8531, 0.1023], ["O", 0.2918, 0.601, 0.77], ["Sn", 0.8715, 0.786, 0.4091], ["O", 0.1057, 0.0514, 0.2838], ["O", 0.9919, 0.7823, 0.5268], ["Sn", 0.4995, 0.4453, 0.1111], ["O", 0.3823, 0.4784, 0.228], ["O", 0.9804, 0.9013, 0.8547], ["O", 0.8517, 0.949, 0.3755], ["O", 0.937, 0.4012, 0.3437], ["Sn", 0.3075, 0.8023, 0.1149], ["O", 0.5026, 0.2926, 0.1971], ["O", 0.0219, 0.2914, 0.1259], ["La", 0.4222, 0.885, 0.8322], ["O", 0.2247, 0.3661, 0.3727], ["O", 0.7606, 0.7438, 0.5468], ["Sn", 0.4796, 0.3889, 0.8411], ["O", 0.6602, 0.4768, 0.3601], ["O", 0.44, 0.4558, 0.4403], ["O", 0.8673, 0.4965, 0.5953], ["Sn", 0.9854, 0.5068, 0.4768], ["O", 0.6244, 0.3265, 0.7543], ["O", 0.6607, 0.2247, 0.3942], ["Sn", 0.1166, 0.6446, 0.7582], ["O", 0.3763, 0.4501, 0.9806]]}, "structure_after_r2scan": {"lattice_angstrom": [[11.788, 0.062, -0.08], [0.062, 11.986, -0.01], [-0.08, -0.01, 11.522]], "sites_fractional": [["O", 0.7445, 0.3329, 0.1737], ["La", 0.4501, 0.6296, 0.6478], ["O", 0.769, 0.9388, 0.9236], ["O", 0.6943, 0.1566, 0.0528], ["Sn", 0.7965, 0.4635, 0.2634], ["O", 0.1453, 0.7268, 0.8991], ["Sn", 0.1308, 0.8897, 0.9335], ["O", 0.8218, 0.9767, 0.6776], ["Sn", 0.3715, 0.3213, 0.3232], ["O", 0.347, 0.9468, 0.2111], ["O", 0.1787, 0.2596, 0.6887], ["Sn", 0.6559, 0.5648, 0.951], ["O", 0.5298, 0.5665, 0.8335], ["Sn", 0.6724, 0.8818, 0.6572], ["O", 0.7604, 0.1674, 0.8274], ["O", 0.7332, 0.7558, 0.769], ["Sn", 0.3994, 0.1084, 0.5562], ["Sn", 0.4062, 0.6002, 0.338], ["O", 0.4181, 0.9952, 0.4327], ["Sn", 0.8799, 0.0451, 0.8363], ["O", 0.598, 0.5697, 0.1188], ["O", 0.6545, 0.9411, 0.4958], ["O", 0.8481, 0.6044, 0.3995], ["O", 0.4002, 0.2593, 0.4865], ["O", 0.9264, 0.7759, 0.2575], ["Sn", 0.6558, 0.1957, 0.2291], ["O", 0.7163, 0.7143, 0.9903], ["O", 0.9421, 0.6752, 0.7768], ["Sn", 0.852, 0.7871, 0.8912], ["O", 0.4753, 0.2265, 0.8797], ["O", 0.8306, 0.131, 0.2394], ["Sn", 0.7845, 0.7325, 0.1551], ["O", 0.5199, 0.8009, 0.6771], ["O", 0.8661, 0.3324, 0.9588], ["O", 0.3766, 0.7334, 0.9648], ["O", 0.1861, 0.9604, 0.7828], ["O", 0.5898, 0.9896, 0.7689], ["La", 0.0715, 0.2469, 0.3328], ["Sn", 0.8055, 0.3401, 0.7941], ["O", 0.8232, 0.265, 0.6286], ["O", 0.3013, 0.6235, 0.4716], ["Sn", 0.2739, 0.5943, 0.9571], ["Sn", 0.5942, 0.156, 0.7799], ["O", 0.0174, 0.1176, 0.7532], ["La", 0.0649, 0.962, 0.5698], ["La", 0.9599, 0.9661, 0.1997], ["Sn", 0.9997, 0.2558, 0.6382], ["O", 0.2872, 0.941, 0.9876], ["O", 0.7716, 0.5139, 0.8304], ["O", 0.9771, 0.3584, 0.7741], ["O", 0.7063, 0.7416, 0.3163], ["La", 0.3746, 0.1088, 0.0758], ["O", 0.7293, 0.893, 0.1652], ["O", 0.1042, 0.5718, 0.5903], ["Sn", 0.2086, 0.1257, 0.7843], ["La", 0.7844, 0.0983, 0.4937], ["O", 0.1824, 0.8646, 0.407], ["O", 0.4275, 0.4167, 0.6788], ["O", 0.0587, 0.363, 0.5202], ["La", 0.0548, 0.6422, 0.1496], ["La", 0.5479, 0.8869, 0.3273], ["O", 0.5611, 0.1584, 0.6092], ["Sn", 0.6765, 0.6237, 0.4446], ["Sn", 0.1567, 0.7131, 0.4778], ["O", 0.606, 0.3999, 0.9746], ["O", 0.1969, 0.7734, 0.6423], ["O", 0.3649, 0.0799, 0.7229], ["O", 0.1305, 0.5106, 0.9972], ["O", 0.4201, 0.741, 0.2444], ["O", 0.6446, 0.5585, 0.6045], ["O", 0.8432, 0.5717, 0.146], ["O", 0.0785, 0.6071, 0.3623], ["Sn", 0.6603, 0.9934, 0.0484], ["La", 0.0782, 0.3349, 0.9541], ["O", 0.5692, 0.0535, 0.2041], ["O", 0.2219, 0.1815, 0.944], ["O", 0.2287, 0.0798, 0.5104], ["O", 0.9877, 0.1409, 0.5088], ["O", 0.3067, 0.1727, 0.2632], ["Sn", 0.2594, 0.0089, 0.3487], ["O", 0.519, 0.6834, 0.4427], ["La", 0.5907, 0.3532, 0.5372], ["La", 0.2531, 0.4127, 0.5686], ["O", 0.9356, 0.0865, 0.0021], ["Sn", 0.7965, 0.6152, 0.6885], ["O", 0.9216, 0.7673, 0.0451], ["Sn", 0.8592, 0.2201, 0.0844], ["O", 0.2468, 0.6531, 0.1268], ["O", 0.506, 0.9771, 0.9884], ["O", 0.1274, 0.851, 0.1062], ["O", 0.2562, 0.5702, 0.7801], ["Sn", 0.8688, 0.7842, 0.4196], ["O", 0.1069, 0.0544, 0.284], ["O", 1.0, 0.7723, 0.5289], ["Sn", 0.5, 0.4374, 0.1075], ["O", 0.377, 0.4755, 0.2187], ["O", 0.9777, 0.8993, 0.8514], ["O", 0.8972, 0.9479, 0.4128], ["O", 0.93, 0.4022, 0.3429], ["Sn", 0.312, 0.8082, 0.1159], ["O", 0.4994, 0.2891, 0.1942], ["O", 0.012, 0.2787, 0.1374], ["La", 0.4164, 0.8971, 0.8247], ["O", 0.2191, 0.3709, 0.3679], ["O", 0.76, 0.7426, 0.552], ["Sn", 0.4893, 0.3942, 0.8379], ["O", 0.6599, 0.4777, 0.36], ["O", 0.441, 0.4548, 0.4303], ["O", 0.8705, 0.4967, 0.6023], ["Sn", 0.9805, 0.5093, 0.4733], ["O", 0.6345, 0.3319, 0.7506], ["O", 0.6552, 0.2233, 0.3962], ["Sn", 0.113, 0.6632, 0.7392], ["O", 0.3796, 0.4494, 0.9736]]}, "run_times": ["r²SCAN and HSE06 on the channel's crystal in our DFT code (8 atoms): 8 s on 16 vCPUs (Intel Xeon).", "melt, quench and vibrations of the glass with PET-MAD, 6 runs (114 atoms): 973 to 2,774 s each on 4 vCPUs (AMD EPYC, Intel Xeon).", "r²SCAN relaxation of the glass in our DFT code, 6 runs (114 atoms): 178 to 932 s each on 16 vCPUs (AMD EPYC, Intel Xeon).", "levels of the glass in our DFT code, once with HSE06 and twice with dielectric-dependent PBE0, 6 runs (114 atoms): 423 to 770 s each on 16 vCPUs (AMD EPYC, Intel Xeon).", "melt and quench of the insulator on the channel with PET-MAD, 10 runs (277 atoms): 722 to 1,480 s each on 16 vCPUs (AMD EPYC, Intel Xeon).", "r²SCAN relaxation of the stack in our DFT code, 10 runs (373 atoms): 192 to 1,223 s each on 16 vCPUs (AMD EPYC, Intel Xeon)."]}